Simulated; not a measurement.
{"formula": "Sr2Au3Zn5", "space_group": "Ibam", "property": "Mössbauer parameters", "of": {"nucleus": "197Au"}, "method": {"name": "r²SCAN", "program": "dft", "known_error": "Those of linear gold(I) were 11 to 38% too small, and those of square-planar gold(III) up to 1.9 mm/s off, most of all where the measured one is near zero."}, "notes": ["Spin–orbit coupling is left out, which can move the gradients at and beside Au. In our tests it moved some heavy elements' by next to nothing, and Bi's in Bi₂Se₃ by over half.", "The line was fitted to shifts from −1.47 to +2.45 mm/s, so one outside that range may be further off."], "structure": {"cell": {"a": 10.646, "b": 12.513, "c": 6.276}, "sites": [["Sr", "8j", 0.2345, 0.1258, 0], ["Au", "4a", 0, 0, 0.25], ["Au", "8j", 0.1485, 0.3844, 0], ["Zn", "4b", 0.5, 0, 0.25], ["Zn", "8g", 0, 0.2738, 0.25], ["Zn", "8j", 0.1096, 0.8606, 0]], "relaxed_in": "r²SCAN", "starting_structure": "a calculated one from the Alexandria database"}, "values": {"sites": {"Au1": {"isomer_shift_mm_per_s": null, "quadrupole_splitting_mm_per_s": 2.32, "Vzz_1e21_V_per_m2": 21.8, "asymmetry": 0.17, "Vzz_axis": "along a"}, "Au2": {"isomer_shift_mm_per_s": null, "quadrupole_splitting_mm_per_s": 1.62, "Vzz_1e21_V_per_m2": 14.6, "asymmetry": 0.52, "Vzz_axis": "at 89° to its shortest bond (to Zn)"}}}, "ground_state": {"method": "r²SCAN", "program": "dft", "energy_above_hull_meV_per_atom": 17, "magnetic_order": "none"}, "notes_on_the_results": {"notes": ["The parameters are for atoms at rest. Velocities are for the γ ray of 77.3 keV. The splitting has the sign of eQVzz, for the ground level's tabulated quadrupole moment Q of +547 mb (Stone, IAEA, INDC(NDS)-0833, 2021). A site's number counts its element's sites in the structure's order.", "At Au1 the isomer shift comes out as +4.78 mm/s.", "At Au2 the isomer shift comes out as +5.29 mm/s.", "By Löwdin's projections in the DFT code, Au1's d orbitals hold 9.76 electrons, and dxy + dx²−y² − (dxz + dyz)/2 − dz² is 0.00, with z along the axis of Vzz; Au2's d orbitals hold 9.75 electrons, and dxy + dx²−y² − (dxz + dyz)/2 − dz² is 0.00, with z along the axis of Vzz. These counts move charge from anions to cations, so they compare only between sites with like neighbours, and to about 0.03 electron. A positive imbalance makes Vzz more positive, but uneven p orbitals, which aren't counted, often outweigh it.", "The isomer shift is against a source in Pt, from the density at the nucleus by a straight line that is fitted to the measured shifts of 12 sites. It misses those by nearly a fifth of their range, so the shift isn't given as a value."]}, "run_times": {"this_property": ["r²SCAN single point with electric field gradients (20 atoms, 540 k-points): 49 s on 16 vCPUs (Intel Xeon).", "r²SCAN single point with electric field gradients on a coarser k-mesh as a check (20 atoms, 256 k-points): 58 s on 4 vCPUs (Intel Xeon).", "r²SCAN single point (20 atoms, 256 k-points): 28 s on 16 vCPUs (AMD EPYC).", "Together these used 24 vCPU-minutes."]}}